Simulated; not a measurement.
{"formula": "BaTa2O6", "space_group": "C2/m", "property": "effective masses", "method": {"name": "r²SCAN without spin–orbit coupling or phonons, as the bare bands' conductivity masses, averaged over each edge's carriers at 300 K", "program": "The DFT code and BoltzTraP2 26.3.1", "known_error": "In our tests against HSE06 with spin–orbit coupling, r²SCAN's mean masses were 8% off for the electrons of 12 semiconductors and 13% off for the holes of nine, which were mostly too light."}, "notes": ["A carrier's mass is the harmonic mean over directions.", "The distance to the next band is the least at one k-point, among the states within 0.1 eV of the edge.", "Coordinates of k are in the reciprocal axes of the conventional cell.", "The remaining notes are on the crystal's structure and ground state.", "In a wide-gap oxide of Ti, V, Nb, Ta, Mo or W, the gap in r²SCAN is typically 0 to 15% below the measured edge of absorption, by our tests."], "structure": {"cell": {"a": 9.926, "b": 3.901, "c": 7.873, "beta": 112.29}, "sites": [["Ba", "2a", 0, 0, 0], ["Ta", "4i", 0.1729, 0, 0.6098], ["O", "4i", 0.0061, 0, 0.6636], ["O", "4i", 0.3028, 0, 0.4394], ["O", "4i", 0.3097, 0, 0.8426]], "relaxed_in": "r²SCAN", "starting_structure": "a calculated one from the Alexandria database"}, "values": {"electron_mass_mₑ": 1.2, "electron_masses_by_direction_mₑ": {"along b": 0.59, "at 2° from the normal to the bc plane": 1.7, "at 2° from c": 7.0}, "electron_density_of_states_mass_mₑ": 1.8, "effective_density_of_conduction_states_at_300_K_per_cm3": 6e+19, "conduction_bottom_at": "zone-boundary point k = (1, 0, 0)", "distance_to_the_next_conduction_band_eV": 0.51, "hole_mass_mₑ": 1.7, "hole_masses_by_direction_mₑ": {"at 6° from the normal to the ab plane": 0.84, "at 6° from a": 2.3, "along b": 6.8}, "hole_density_of_states_mass_mₑ": 3.9, "effective_density_of_valence_states_at_300_K_per_cm3": 1.9e+20, "valence_top_at": "zone-boundary point k = (0.5, 0.5, 0)", "distance_to_the_next_valence_band_eV": 0.09}, "ground_state": {"method": "r²SCAN", "program": "dft", "energy_above_hull_meV_per_atom": 66, "magnetic_order": "none"}, "notes_on_the_results": {"notes": ["The remaining notes are on the crystal's structure and ground state.", "The crystal lies 66 meV per atom above another structure of this formula, one built by analogy with a form of BaNb₂O₆, in space group Pbam."]}, "run_times": {"this_property": ["r²SCAN single point with band energies (9 atoms, 72 k-points, bands at 125 k-points): 15 s on 4 vCPUs (AMD EPYC).", "r²SCAN single point with band energies, 4 runs (9 atoms, 72 k-points): from 8 s (bands at 305 k-points) to 9 s (bands at 320 k-points) on 16 vCPUs (AMD EPYC), summing to 34 s.", "BoltzTraP2, band interpolation and Boltzmann transport (9 atoms, 4 bands, 649 irreducible k-points): 10 s on 4 vCPUs (AMD EPYC).", "Together these used 11 vCPU-minutes."]}}